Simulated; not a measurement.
{"film": "amorphous InGaZnO₄ of low density (4.75 g/cm³)", "defect": "one H in an oxygen vacancy", "method": "Plane-wave PAW DFT in VASP 6.6.1, with the potentials In_d, Ga_d_GW, Zn, O and H, at 450 eV, in a periodic amorphous cell of about 72 metal atoms, made self-consistent at the one k-point (¼, ¼, ¼). Each run begins with a rough one in PBEsol, which in a charged cell gives a BRMIX warning, as it starts from neutral atoms. Every run is a single point at a structure that r²SCAN relaxed in our DFT code, in a cell that a learned potential had quenched. A defect's structure is a minimum from a search about one site. It needn't be the lowest there, nor its charge the stable one. The cell has one defect for about 100 O, and a uniform background cancels any charge. Its O are matched to the perfect film's by the least movement, which also names any vacant site, and a distance from the defect is from the nearest of that site and its H. r²SCAN and LAK are meta-GGAs, and HSE06 is a screened hybrid. A shift is a core electron's binding energy, as XPS sees it, less its element's mean in the perfect cell. An initial-state shift has no hole, and is that of the depth of r²SCAN's 1s level, for the metals too. A shift with the hole comes from the cost in total energy of taking an electron from one atom's O 1s, In 3d, Ga 2p or Zn 2p shell and out of the cell, while the valence electrons relax, without spin, and the atoms and the other core electrons are held. That cost less the 1s level's depth is set against its mean over eight O, or two atoms of that metal, drawn at random from the perfect cell, and the difference is added to the initial-state shift. A defect's cell is aligned with the perfect one on the levels of the half of the atoms that lie furthest from the defect. The atoms described are any hydroxyl's O, the nearest metal to any H on metal and, where electrons are trapped, the nearby metal or pair of metals whose spheres gain most s electrons in r²SCAN. Beside an H, those must also match the metals that hold the electrons in our DFT code. If that leaves no O or no metal, the most changed one is added, which is that within 4 Å whose 1s level the defect moves most, up or down. In, Ga and Zn count as bonded to O within 2.65, 2.35 and 2.5 Å, and to H within 2.45, 2.2 and 2.25, and H to O within 1.3.", "film's_making": "The film is modelled by 8 cubic, periodic and stoichiometric cells of 168 atoms, with no surface and no hydrogen of their own. A learned potential cooled each from a melt, at 10 K/ps from 1,900 to 700 K, in a swollen box that it then released, which left it less dense, with wider voids. r²SCAN relaxed the cells to zero pressure, though a cube keeps a shear stress of about 1 GPa, and aged them: it put a vacancy (neutral, and +2) or a proton at each O, or a hydride beside each metal atom, relaxed, undid that and relaxed again, and kept any form that was over 0.04 eV lower with no O–O or metal–metal bond. A wider search can still find lower ones. A sputtered or ALD film isn't made so, and its structure may differ.", "known_errors": "An initial-state shift can have the wrong sign beside a defect: in our first 450 or so defects, r²SCAN's hole added 0.4 to 1.0 eV at a hydroxyl, and took 0.3 to 1.0 eV from a metal with trapped electrons, 0.2 ± 0.1 from a hydride's metal and 0.1 ± 0.2 from an O beside a vacancy. Beside a charged defect that was alone, with no free carriers, the shifts would be roughly 0.2 eV higher for each positive charge and lower for each negative one, which can be 100% of them, and that isn't added. The few drawn atoms leave the zero of the shifts with a hole unsure by about 0.04 eV, or 8% of a shift of 0.5 eV. In five defects' cells, a cutoff of 600 eV or four k-points moved r²SCAN's shifts by at most 0.01 eV, or 2% of their mean size. Between gases, such shifts were within about 5% of those of PySCF with all electrons, though each metal had only two or three gases. No larger cell was tried, and no second code has repeated a film.", "lab_check": "Against hydroxyls' measured O 1s shifts in eight crystalline hydroxides and oxyhydroxides, r²SCAN's were 14% (0.16 eV) off on average, mostly too small, which passes our bar of 25%. LAK's and HSE06's were 12% off. In amorphous InGaZnO₄, ZnGa₂O₄ and ZnAl₂O₄, seven separations of O 1s from a metal's line, less the same in that metal's own oxide, were 92% (0.23 eV) off in r²SCAN, which misses that bar, though the sources themselves scatter by 0.1 to 0.3 eV. The shifts of metal–metal bonds in GaSe and InSe had the right sign and were 33% too small, but are too few for a test. No shift at a vacancy or a hydride was checked.", "series": "XPS shifts: single H atoms in oxygen vacancies in amorphous InGaZnO₄ of low density (4.75 g/cm³)", "cell": {"name": "cell 4, site 149", "atoms_with_no_defect": "In24 Ga24 Zn24 O96", "side_Å": 13.71, "film's_density_g/cm³": 4.75}, "charge": "+1", "hydrogen_is": "H on metal", "metals_about_the_vacant_site_in_the_perfect_film": "Ga2Zn", "atoms_within_4_Å_of_the_defect_or_described_below,_by_their_numbers_in_this_cell,_xyz_in_Å": "the vacant site: 3.43 -1.22 -1.95; H 167: 0.00 0.00 0.00; Ga 35: 1.31 -0.51 -0.81; Zn 62: 2.66 -1.26 -3.84; In 11: -1.28 -1.84 -0.23; O 142: 1.50 0.20 -2.46; Zn 61: 1.59 0.59 1.91; O 110: 2.70 -3.29 -3.34; O 111: 2.57 -0.30 0.52; O 107: 0.65 -2.27 -1.25; O 124: 3.87 0.13 -4.27; O 85: -2.40 -0.75 1.14; O 160: -1.69 -0.64 -2.24; O 133: 0.14 -0.36 2.92; Ga 31: -1.60 0.14 2.59; O 154: 6.44 -1.03 -2.63; O 73: 0.56 3.02 -0.65; Zn 70: 0.80 2.07 -2.25; O 104: 5.38 -2.21 0.34; Ga 41: 6.52 -1.41 -0.81; O 127: -0.35 -3.19 1.05; O 130: -1.78 1.93 2.14; In 14: -0.26 3.15 1.28; Zn 53: -0.25 -0.07 -3.52; O 138: -1.06 1.87 -2.85; O 143: 1.31 2.40 2.32; In 17: 4.10 -1.22 1.58; In 9: 5.80 -0.55 -4.67; O 101: 0.84 -1.56 -4.54; Zn 57: 1.36 -3.44 0.27; Ga 25: -2.67 1.09 -2.34; O 113: -3.23 1.83 -0.74; In 22: 0.33 -3.11 -3.23; O 96: 5.03 -2.43 -5.24; Ga 40: 2.44 -4.95 -2.36; O 75: 2.44 -4.79 -0.57; Zn 66: 3.29 1.92 -4.38", "about_this_form": ["A wider search in r²SCAN has since found a lower form at this site and charge.", "The film doesn't go back once this defect is undone, so its changes include a lasting rearrangement."], "atoms": [{"line": "O 1s of atom 85", "is": "the most changed O within 4 Å", "neighbours_(and_how_many_O_each_metal_has)": "Ga at 1.88 Å (4 O), In at 2.07 Å (5 O), In at 2.12 Å (5 O)", "from_the_defect_Å": 2.76, "in_the_perfect_film": "Ga at 1.91 Å (4 O), In at 2.07 Å (4 O), In at 2.12 Å (5 O)", "moved_from_there_Å": 0.28, "initial-state_shift_in_r²SCAN_eV": 0.22, "of_which_the_change_from_the_perfect_film_eV": -0.56, "shift_with_the_hole_eV": {"r²SCAN": 0.09, "LAK": 0.12, "HSE06": 0.1}}, {"line": "Ga 2p of atom 35", "is": "the nearest metal to an H on metal", "neighbours": "O at 1.81, 1.84 and 1.92 Å; H at 1.63 Å; nearest metal Zn at 2.95 Å", "from_the_defect_Å": 1.63, "in_the_perfect_film": "O at 1.79, 1.82, 1.85 and 1.95 Å; nearest metal Zn at 3.12 Å", "moved_from_there_Å": 0.68, "initial-state_shift_in_r²SCAN_eV": 0.68, "of_which_the_change_from_the_perfect_film_eV": 0.42, "shift_with_the_hole_eV": {"r²SCAN": 0.48, "LAK": 0.49, "HSE06": 0.49}}], "other_atoms_within_4_Å": {"columns": "the atom (and its neighbours), its distance from the defect in Å, its initial-state shift in r²SCAN, and the change in that from the perfect film, in eV", "rows": ["Zn 62 (4 O) 2.04 0.58 0.43", "In 11 (5 O and 1 H, was 5 O) 2.25 0.19 -0.53", "O 142 (GaZn3, was GaZn2) 2.44 0.28 0.54", "Zn 61 (4 O) 2.56 0.17 -0.25", "O 110 (In2GaZn) 2.59 0.21 0.04", "O 111 (InGaZn) 2.64 0.57 -0.05", "O 107 (In2GaZn) 2.67 0.79 -0.15", "O 124 (InZn2) 2.72 0.07 0.31", "O 160 (InGa2Zn) 2.88 0.32 -0.33", "O 133 (Ga2Zn) 2.95 0.11 -0.15", "Ga 31 (4 O) 3.05 0.03 -0.35", "O 154 (In2GaZn) 3.10 0.52 0.12", "O 73 (In2Zn) 3.14 -0.40 0.02", "Zn 70 (4 O) 3.16 -0.32 0.30", "O 104 (In2Ga, was In2GaZn) 3.17 0.52 -0.33", "Ga 41 (4 O) 3.30 0.41 -0.05", "O 127 (In2Zn) 3.38 0.07 -0.19", "O 130 (InGaZn) 3.39 -0.21 -0.36", "In 14 (5 O) 3.41 -0.29 -0.20", "Zn 53 (5 O, was 4 O) 3.53 -0.08 -0.27", "O 138 (GaZn3, was GaZn2) 3.57 -0.49 -0.17", "O 143 (In2Zn) 3.59 -0.53 -0.25", "In 17 (5 O) 3.60 0.31 -0.21", "In 9 (5 O) 3.67 0.04 0.24", "O 101 (InZn3) 3.67 0.28 0.10", "Zn 57 (4 O) 3.71 0.25 -0.17", "Ga 25 (5 O, was 4 O) 3.71 0.15 0.05", "O 113 (InGaZn) 3.79 -0.40 -0.31", "In 22 (5 O) 3.85 0.60 0.26", "O 96 (In2Ga) 3.85 -0.39 0.06", "Ga 40 (4 O) 3.88 0.18 0.02", "O 75 (GaZn2) 3.96 0.08 -0.14", "Zn 66 (3 O) 3.97 0.48 0.05"]}, "initial-state_shifts_in_r²SCAN_of_the_cell's_95_O": {"mean_change_from_the_perfect_film_of_the_19_within_4_Å_eV": -0.1, "greatest_eV": {"here": 0.81, "at_the_same_sites_in_the_perfect_film": 0.94}, "number_over_+0.8_eV": {"here": 1, "at_the_same_sites_in_the_perfect_film": 2}}, "rough_addition_to_the_shifts_beside_the_defect_if_it_were_alone,_with_no_background_or_free_carriers,_as_a_point_charge_in_the_film's_calculated_static_permittivity_eV": 0.31, "mean_seconds_for_one_hole_on_16_vCPUs,_with_the_last_two_starting_from_r²SCAN's_orbitals": {"the start in PBEsol": 372, "r²SCAN": 688, "LAK": 738, "HSE06": 3089}, "run_times": ["r²SCAN ground state, with core levels and field gradients, in VASP, 2 runs (168 atoms): 566 to 990 s each on 16 vCPUs (Intel Xeon).", "single points with a core hole in r²SCAN, then LAK, then HSE06, in VASP, 2 runs (168 atoms): 3,763 to 6,013 s each on 16 vCPUs (Intel Xeon).", "LAK ground state, with core levels and field gradients, in VASP (168 atoms): 916 s on 16 vCPUs (AMD EPYC).", "HSE06 ground state, with core levels and field gradients, in VASP (168 atoms): 3,017 s on 16 vCPUs (AMD EPYC)."]}